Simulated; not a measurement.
{"formula": "RbSe3S", "space_group": "P-1", "property": "effective masses", "method": {"name": "r²SCAN+rVV10 without spin–orbit coupling or phonons, as the bare bands' conductivity masses, averaged over each edge's carriers at 300 K", "program": "The DFT code and BoltzTraP2 26.3.1"}, "notes": ["A carrier's mass is the harmonic mean over directions.", "The distance to the next band is the least at one k-point, among the states within 0.1 eV of the edge.", "Coordinates of k are in the reciprocal axes of the conventional cell."], "caution": "Some of these results are doubtful; see the notes after them.", "structure": {"cell": {"a": 6.119, "b": 6.681, "c": 8.327, "alpha": 98.4, "beta": 109.84, "gamma": 91.95}, "sites": [["Rb", "2i", 0.1696, 0.2406, 0.3317], ["Se", "2i", 0.1132, 0.7124, 0.1702], ["Se", "2i", 0.2374, 0.768, 0.469], ["Se", "2i", 0.487, 0.7461, 0.1277], ["S", "2i", 0.4103, 0.68, 0.8602]], "relaxed_in": "r²SCAN+rVV10", "starting_structure": "a calculated one from the Alexandria database"}, "values": {"electron_mass_mₑ": 0.7, "electron_masses_by_direction_mₑ": {"at 4° from b": 0.29, "at 3° from the normal to the ab plane": 1.5, "at 5° from a": 6.7}, "electron_density_of_states_mass_mₑ": 1.5, "effective_density_of_conduction_states_at_300_K_per_cm3": 4.8e+19, "conduction_bottom_at": "zone-boundary point k = (0.5, 0.5, −0.5)", "distance_to_the_next_conduction_band_eV": 0.47, "hole_mass_mₑ": 1.1, "hole_masses_by_direction_mₑ": {"at 15° from [011]": 0.63, "at 14° from the normal to the bc plane": 1.3, "at 23° from b": 3.0}, "hole_density_of_states_mass_mₑ": 1.3, "effective_density_of_valence_states_at_300_K_per_cm3": 3.7e+19, "valence_top_at": "Γ", "distance_to_the_next_valence_band_eV": 0.83}, "ground_state": {"method": "r²SCAN+rVV10", "program": "dft", "energy_above_hull_meV_per_atom": 77, "magnetic_order": "none"}, "notes_on_the_results": {"notes": ["The gap of these bands, 0.11 eV, is well under HSE06's with spin–orbit coupling, 0.48, so a light band's mass is probably too light.", "The remaining notes are on the crystal's structure and ground state.", "The crystal's relaxation moved far from the starting structure.", "In r²SCAN+rVV10, a gap as narrow as this crystal's is often half the real one, or less."], "on_the_method": {"known_error": "These bands' gap is far from HSE06's, which our tests don't cover, and a light band's mass can then be off by a factor of two or more."}}, "run_times": {"this_property": ["r²SCAN+rVV10 single point with band energies, 5 runs (10 atoms, 80 k-points): from 13 s (bands at 91 k-points) to 26 s (bands at 320 k-points) on 16 vCPUs (Intel Xeon), summing to 1.8 min.", "BoltzTraP2, band interpolation and Boltzmann transport (10 atoms, 3 bands, 614 irreducible k-points): 7 s on 4 vCPUs (AMD EPYC).", "Together these used 30 vCPU-minutes."]}}